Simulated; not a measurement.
{"formula": "Ti4Ni3Zn", "space_group": "R-3m", "property": "magnetic ground state among collinear orders", "method": {"name": "r²SCAN", "program": "dft", "known_error": "On metals with no moment on V to Ni or in an f shell in our tests, it told rightly whether a magnet has a net moment or is an antiferromagnet in 4 of 7, gave moments to 7 of 18 that have no magnetic order, and made weak magnets' moments several times too large. Its competing phases and elements may have used any of our builds. Put on one zero, their energies agreed within 0.13 meV per atom in nine of ten, but about one magnetic run in fifty ended in another state."}, "notes": ["The moments are spins alone, and a site's is that within a sphere whose radius is about 0.4 of its atom's shortest bond.", "A label such as Ti2 counts that element's sites, in the structure's order.", "r²SCAN can give a metal moments that are too large, or that the real one lacks, and can choose the wrong order."], "caution": "Some of these results are doubtful; see the notes after them.", "structure": {"cell": {"a": 4.27, "c": 21.086}, "sites": [["Ti", "6c", 0, 0, 0.1186], ["Ti", "6c", 0, 0, 0.3701], ["Ni", "3a", 0, 0, 0], ["Ni", "6c", 0, 0, 0.2377], ["Zn", "3b", 0, 0, 0.5]], "relaxed_in": "r²SCAN", "starting_structure": "a calculated one from the Alexandria database"}, "values": {"magnetic_order": "antiferromagnetic", "kind_of_order_is_decided_in_this_method": true, "net_moment_μB_per_formula_unit": 0.0, "site_moments_μB": {"Ti2": [0.5, -0.5], "Ni2": [0.08, -0.08]}, "list_of_orders": [{"order": "spins opposed in none of the Ni1–Ti2 pairs at 2.59 Å, none of the Ti2–Ti2 pairs at 2.90 Å and all at 5.48 Å (0.7 μB on Ti and 0.3 μB on only 1/3 of the Ni)", "energy_meV_per_magnetic_atom": -4.1}, {"order": "spins opposed in all of the Ni1–Ti2 pairs at 2.59 Å, none of the Ti2–Ti2 pairs at 2.90 Å and all at 5.48 Å (0.3 μB on Ni)", "energy_meV_per_magnetic_atom": -1.8}, {"order": "parallel spins (0.7 μB on Ti and 0.2 μB on Ni)", "energy_meV_per_magnetic_atom": 0}, {"order": "the ground state's order (spins opposed in 1/3 of the Ti2–Ti2 pairs at 2.90 Å and none at 5.48 Å)", "energy_meV_per_magnetic_atom": 8.6}]}, "ground_state": {"method": "r²SCAN", "program": "dft", "energy_above_hull_meV_per_atom": 66}, "notes_on_the_results": {"notes": ["By their coarse meshes of k-points, the list's energies can be several meV off.", "Spins are opposed in 1/3 of the Ti2–Ti2 pairs at 2.91 Å. The spins form (101) layers 0.9 to 2.7 Å apart, two up and two down.", "This is the lowest state found from 12 collinear starts. The list's distances and energies, per magnetic atom, are from rougher runs with fewer k-points, on the structure relaxed from parallel spins. With the two compared states relaxed and with the full k-points, this state lies 6.1 meV per magnetic atom below parallel spins. The order that is lowest in the list ends 1.5 meV per magnetic atom above this one. The list leaves out further states, from +28 up. The atoms that count as magnetic here are half of the Ti.", "In its magnetic order, a distortion strains the crystal by up to 2.2% and shifts atoms by up to 0.06 Å, which is averaged out in the structure that is given."]}}